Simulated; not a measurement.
{"formula": "GaCrO3", "space_group": "C2/c", "property": "orbital make-up of the electronic states", "method": {"name": "r²SCAN+U (U = 1 eV on Cr), with Löwdin's projections of the states", "program": "our DFT code", "known_error": "In our tests on eleven compounds of Cr to Ni, VASP's U, which acts on other orbitals than our DFT code's, gave the d states 1 to 9 points more of the valence edge, in one made the lowest empty state another band's, and moved the d states' centre up by up to 0.4 eV and the anion's p down by up to 0.6 in the five where those were compared, while another choice of orbitals often changes a share by 10 to 60% of itself."}, "notes": ["Our DFT code projects the states on free atoms' orbitals, made orthogonal by Löwdin's method, and our own script averages over energy, so counts and shares are approximate.", "A shell's centre is the mean energy of the middle 80% of its filled states, over all its element's atoms, and its marks are the means around their 10% and 90% points. Its count includes its share of the bonds, so a formally empty shell has one too.", "What a shell has below the lowest energy that is counted, as in the 2s bands of N, O and F, is left out, so its count can be short.", "Energies are from the valence-band top, and states are counted down to −12 eV, or −17 for Ga 4s. A shell may have gaps between its marks, so its centre is a mean and needn't be a level. Weight in a distant band can pull a mark far out, and the centre too.", "The U lowers the filled states of the shell that it acts on and raises the empty ones, so these figures depend on its size.", "The shares of the highest filled and the lowest empty state are means over any states that are degenerate with them. Those within 0.3 eV can differ, since a flatter band nearby can outweigh that state.", "The rest of the states lies in shells that aren't named, such as most elements' outer s, or in no orbital, as between the atoms. Most metals' empty p shells aren't projected on, so their neighbours' counts and shares take in part of that weight.", "The remaining notes are on the crystal's structure and ground state.", "In our tests on oxides, the gap in r²SCAN with a U missed measured ones by 0.5 eV on average, and was about as often too wide as too narrow.", "r²SCAN+U can choose the wrong magnetic order, or give one to a crystal that really has none."], "values": {"filled_shells": {"Ga 4s": {"electrons_per_atom": 0.5, "centre_eV": -6.55, "lower_mark_eV": -7.4, "upper_mark_eV": -3.6}, "Ga 4p": {"electrons_per_atom": 0.7, "centre_eV": -4.51, "lower_mark_eV": -6.1, "upper_mark_eV": -2.1}, "Cr 3d": {"electrons_per_atom": 4.1, "centre_eV": -2.19, "lower_mark_eV": -5.4, "upper_mark_eV": -0.3}, "O 2p": {"electrons_per_atom": 5.0, "centre_eV": -3.54, "lower_mark_eV": -6.1, "upper_mark_eV": -1.3}}, "shares_within_0.3_eV_of_the_valence_band_top_percent": {"Cr 3d": 54, "O 2p": 40, "Ga 4p": 2, "Ga 4s": 1, "the rest": 3}, "shares_within_0.3_eV_of_the_conduction_band_bottom_percent": {"Cr 3d": 67, "O 2p": 13, "Ga 4p": 4, "Ga 4s": 3, "the rest": 13}, "shares_of_the_highest_filled_state_percent": {"Cr 3d": 53, "O 2p": 41, "Ga 4p": 2, "Ga 4s": 1, "the rest": 4}, "shares_of_the_lowest_empty_state_percent": {"Cr 3d": 68, "O 2p": 9, "Ga 4p": 4, "Ga 4s": 3, "the rest": 15}}, "structure": {"cell": {"a": 9.476, "b": 8.717, "c": 5.172, "beta": 99.17}, "sites": [["Ga", "8f", 0.1884, 0.0956, 0.3023], ["Cr", "4e", 0, 0.4114, 0.25], ["Cr", "4e", 0, 0.765, 0.25], ["O", "8f", 0.1108, 0.4103, 0.6178], ["O", "8f", 0.1105, 0.2561, 0.1052], ["O", "8f", 0.1315, 0.0841, 0.6268]], "relaxed_in": "r²SCAN+U (U = 1 eV on Cr)", "starting_structure": "a calculated one from the Alexandria database"}, "ground_state": {"method": "r²SCAN+U", "program": "our DFT code", "energy_above_hull_meV_per_atom": 1, "magnetic_order": "antiferromagnetic"}, "run_times": {"this_property": ["Our DFT code, r²SCAN+U single point with density of states (20 atoms, 80 k-points, 891-point k-mesh for the density of states, spin-polarised): 2.2 min on 16 vCPUs (AMD EPYC)."]}}